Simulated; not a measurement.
{"formula": "Cd3BeSe4", "space_group": "P-43m", "property": "point defect", "of": {"defect": "V on Cd's site"}, "method": {"name": "HSE06 supercell at one k-point, with the atoms held where r²SCAN+rVV10 left them after a search in PBEsol, and corrected for its size", "program": "VASP 6.6.1, with our DFT code for the band gap and the permittivities, and pydefect 0.10.1 for the correction", "known_error": "Twelve levels of V to Ni in five semiconductors, none an oxide or halide, lay 0.2 eV too near the valence band on average and up to 0.75."}, "notes": ["Charges from +3 to −3 were calculated, in a supercell of 48 atoms whose images lie 10.1 Å apart. There, at one mean-value k-point, away from Γ, VASP relaxed 39 defect structures with PBEsol, and then, with r²SCAN+rVV10, the best at each charge that the defect held. A relaxation stops, often at its first step in the second functional, once it is predicted to gain under 4 meV more in the first or 8 meV in the second, and that gain is counted. One that runs out of steps may have up to 50 meV left. The size correction (after Kumagai and Oba) uses a static permittivity of 9.6.", "VASP then ran HSE06 on five of the defect's structures and on the perfect cell, with the atoms held. Those are the states that were stable in r²SCAN or might become so, with any other spin that lay lowest in PBEsol but that neither of the two could hold, and the hybrid hasn't tested any other charge. The valence-band top is the perfect cell's highest level, moved by r²SCAN's step from its k-point to the true top, and the gap of 2.1 eV is HSE06's by our DFT code.", "Where V has a partly filled d or f shell, its levels are less sure, since its structures and spins come from semilocal functionals, and a hybrid too can misplace such a shell.", "Only the nearest neighbours are listed, so longer bonds may be left out.", "The remaining notes are on the crystal's structure and ground state.", "The gap in r²SCAN+rVV10 is typically 20 to 30% too narrow, by our tests."], "values": {"host_band_gap_eV": 2.12, "stable_charges": [1, 0], "transition_levels": [{"charges": "+1/0", "above_valence_band_eV": 1.2, "below_conduction_band_eV": 0.92}]}, "structure": {"cell": {"a": 5.855}, "sites": [["Cd", "3c", 0, 0.5, 0.5], ["Be", "1a", 0, 0, 0], ["Se", "4e", 0.2238, 0.2238, 0.2238]], "relaxed_in": "r²SCAN+rVV10", "starting_structure": "a calculated one from the Alexandria database"}, "ground_state": {"method": "r²SCAN+rVV10", "program": "our DFT code", "energy_above_hull_meV_per_atom": 37, "magnetic_order": "none"}, "notes_on_the_results": {"notes": ["As the Fermi level rises through the gap, the defect's charge goes from +1 to 0. (+1/0) lies 1.20 eV above the valence-band top and 0.92 eV below the conduction-band bottom. No negative state was found to be stable in the gap.", "Counting from the valence-band top, the study from r²SCAN+rVV10's energies, in the same gap, has (+2/+1) at 0.08 eV; (+1/0) at 1.38 eV.", "At a charge of +1, with two unpaired electrons and 91% of the atoms' spin on one V, it has 4 Se at 2.45 Å, where Cd had 4 Se at 2.64 Å. At a charge of 0, with three unpaired electrons and 95% of the atoms' spin on one V, it has 4 Se at 2.53 to 2.57 Å, where Cd had 4 Se at 2.64 Å.", "In HSE06 some of the charge is in a band at a charge of −3, so that state is left out."]}, "run_times": {"this_property": ["Our DFT code, r²SCAN single point, 2 runs (8 atoms): 6 s (54 k-points) and 11 s (256 k-points) on 4 vCPUs (AMD EPYC).", "Our DFT code, r²SCAN single point with band energies, 2 runs (8 atoms, 54 k-points): 7 s (bands at 6 k-points) and 8 s (bands at 19 k-points) on 4 vCPUs (AMD EPYC).", "Our DFT code, HSE06 single point with band energies (8 atoms, 54 k-points, bands at 1 k-point): 24 s on 16 vCPUs (AMD EPYC).", "Our DFT code, r²SCAN single point with band energies (8 atoms, 5×5×5 k-mesh, bands at 4 k-points): 7 s on 4 vCPUs (AMD EPYC).", "Our DFT code, r²SCAN DFPT Γ-point phonons, permittivity and Born charges with their ground state (8 atoms, 5×5×5 k-mesh, further k-points of its own for the field's response): 39 s on 16 vCPUs (AMD EPYC).", "pydefect, finite-size charge corrections, 46 runs: 1 to 3 s each on 4 vCPUs (AMD EPYC), summing to 94 s.", "Its runs, timed or not, include those on the perfect crystal, and the semilocal search for the defect's structures."]}}